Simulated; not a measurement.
{"formula": "Ba5Cd2Sb5F", "space_group": "Cmcm", "property": "optical response and colour of a metal", "method": {"name": "r²SCAN+rVV10", "program": "dft", "known_error": "In our tests on 21 metals, its reflectance near 633 nm missed the measured one by 4 percentage points in the median, but by 19 to 28 in copper, TiN and AuAl₂, and in an earlier test by 38 in VN."}, "notes": ["The spectrum is that of independent particles, without local fields or spin–orbit coupling. The free electrons' damping isn't calculated, but taken as 0.1 eV. The transitions between bands are smeared by 0.1 eV, and their lifetimes, which would smooth peaks and dips, are left out.", "A reflectance is a flat surface's at normal incidence, and the colour is that of its mirror reflection in daylight. They and ε are means over polarisations. The film is free-standing and has that mean ε, and the sunlight is AM1.5G. The sphere is far smaller than the wavelength, and a value for a range is a mean over photon energy."], "caution": "Some of these results are doubtful; see the notes after them.", "values": {"unscreened_plasma_energy_of_free_electrons_eV": null, "polarisation_of_plasmon_and_onset": "none, as they are those of the mean ε", "lowest_plasmon_eV": null, "interband_onset_eV": 0.98, "reflectance_percent": {"450 nm": 44, "550 nm": 39, "633 nm": 38, "650 nm": 37}, "permittivity_at_633_nm": {"ε1": 15, "ε2": 6.7}, "interband_ε2": {"0.5 eV": 0.57, "0.75 eV": 0.45, "1 eV": 1.1, "1.25 eV": 1.4, "1.5 eV": 2.7, "2 eV": 7.1, "3 eV": 16, "5 eV": 6.0}, "colour_CIELAB": {"L*": 69, "a*": 0, "b*": -5, "C*": 5}, "sunlight_absorbed_by_an_opaque_piece_percent": 64, "daylight_through_a_10_nm_film_percent": 37, "width_of_hyperbolic_range_eV": 0.0, "absorption_of_a_small_sphere_in_water_um2_per_um3": {"400 to 700 nm": 7.6, "700 to 1350 nm": 1.0}, "mean_interband_ε2_from_800_to_2500_nm": 1.2}, "structure": {"cell": {"a": 4.941, "b": 23.175, "c": 15.384}, "sites": [["Ba", "4a", 0, 0, 0], ["Ba", "4c", 0, 0.0958, 0.25], ["Ba", "4c", 0, 0.8989, 0.25], ["Ba", "8f", 0, 0.2755, 0.6184], ["Cd", "8f", 0, 0.3666, 0.0897], ["Sb", "4c", 0, 0.2917, 0.25], ["Sb", "8f", 0, 0.149, 0.0088], ["Sb", "8f", 0, 0.4906, 0.1584], ["F", "4c", 0, 0.6499, 0.25]], "relaxed_in": "r²SCAN+rVV10", "starting_structure": "a measured one from the Crystallography Open Database"}, "ground_state": {"method": "r²SCAN+rVV10", "program": "dft", "energy_above_hull_meV_per_atom": 0, "magnetic_order": "none"}, "notes_on_the_results": {"notes": ["In this method it is a semimetal, whose few free carriers depend on how the Fermi level is smeared. Their plasma energy comes out about 0.5 eV (0.5 along a, 0.0 along b and 0.6 along c), which is too rough to count as a value, and the plasmon gets none either.", "Up to 8 eV, the mean ε₂ of the transitions between bands has a local peak of 16 at 3.0 eV. It first reaches 1 at 0.98 eV.", "At 633 nm, depending on the polarisation, it reflects 39% along a, 34% along b and 39% along c, a contrast of 5 points.", "The absorption of a small sphere of it in water has no strong, clear peak between 0.5 and 5 eV, but rises to 78 μm² per μm³ by 5 eV. The sphere's plasmon needs ε₁ near −3.5 and a small ε₂.", "From 3.55 eV to 4.06 eV, ε₁ is negative for one polarisation and positive for another, and that is the widest of several such stretches. But to count as hyperbolic it has to be larger in size than ε₂ in both, and no such range is 0.05 eV wide. Within that stretch it comes nearest at 3.64 eV, where ε is −1.5 + 12i along a, 1.4 + 12i along b and 1.8 + 14i along c.", "The remaining notes are on the crystal's structure and ground state.", "The ground state's bands, in r²SCAN+rVV10, touch or overlap only slightly, and that functional can close a real gap."]}, "run_times": {"this_property": ["r²SCAN+rVV10 single point with independent-particle optics (26 atoms, 80 k-points, 455 bands, k·p interpolation between the k-points): 3.1 min on 16 vCPUs (AMD EPYC)."]}}